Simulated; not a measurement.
{"title": "F₂ breaking the Si–Si back bond of (*Ge)(*Si)(*SiF)SiF, on Si(100)-(2×1), with one F on each dimer atom", "sort": "cleavage of a back bond", "process": "chemical etching, by neutral molecules or atoms in a vacuum, with no ions, light or solvent", "equation": "(*Ge)(*Si)(*SiF)SiF + F₂(g) → (*Ge)(*SiF)SiF₂ + *SiF", "notation": "A star marks an atom that is bound to the rest of the solid, a dot a dangling bond, and (g) one molecule or atom in the gas.", "surface": "Si(100)-(2×1), with one F on each dimer atom. Ge took the place of one of the Si atoms that bind the reacting atom to the solid.", "molecules": ["F₂, fluorine"], "series": [{"series": "A molecule breaks one of a surface atom's bonds (the proton's relay: none; the surface: Si(100)-(2×1), with one F on each dimer atom; the site: 1; the bond: to *Si (a back bond); the atom's end groups: F; the atom's bonds to the solid: 3; the atom's replaced neighbours: 1 Ge)", "what_changes": "the etchant", "here": "F₂"}, {"series": "A molecule breaks one of a surface atom's bonds (the etchant: F₂; the proton's relay: none; the surface: Si(100)-(2×1), with one F on each dimer atom; the site: 1; the atom's end groups: F; the atom's bonds to the solid: 3; the atom's replaced neighbours: 1 Ge; the kind of bond: one to the solid)", "what_changes": "the bond", "here": "to *Si (a back bond)"}, {"series": "A molecule breaks one of a surface atom's bonds (the etchant: F₂; the proton's relay: none; the surface: Si(100)-(2×1), with one F on each dimer atom; the site: 1; the atom's end groups: F; the atom's bonds to the solid: 3; the kind of bond: one to the solid)", "what_changes": "the atom's replaced neighbours, and where an atom has unlike bonds the one that breaks", "here": "1 Ge, bond to *Si (a back bond)"}, {"series": "A molecule breaks one of a surface atom's bonds (the etchant: F₂; the proton's relay: none; the surface: Si(100)-(2×1), with one F on each dimer atom; the site: 1; the atom's end groups at first: F; the atom's replaced neighbours: 1 Ge; the kind of bond: one to the solid; the earlier steps' gas: F₂)", "what_changes": "the number of earlier steps on that atom, and where an atom has unlike bonds the one that breaks", "here": "0, (*Ge)(*Si)(*SiF)SiF, bond to *Si (a back bond)"}, {"series": "A molecule breaks one of a surface atom's bonds (the etchant: X₂; the proton's relay: none; the surface: Si(100)-(2×1), with one X on each dimer atom; the site: 1; the bond: to *Si (a back bond); the atom's end groups: X; the atom's bonds to the solid: 3; the atom's replaced neighbours: 1 Ge)", "what_changes": "the halogen X", "here": "F"}], "method": {"slab": "The slab was cut from the bulk crystal, with 7 atomic layers and an H-capped back. The lowest 2 layers and their H are held. For this record DFT relaxed all but the 32 held atoms of the slab's 80 (GeSi₅₅H₁₆F₈), in a periodic cell of 10.87 by 10.87 Å at 90° (1.18 nm²) that is 22.5 Å high. The cell's sides and the held atoms' places were set beforehand, with our DFT code, another plane-wave PAW code.", "dft": "Plane-wave PAW DFT in VASP 6.6.1, with a cutoff of 500 eV, a 2×2 mesh of k-points shifted from Γ by 0.5 and 0.5 of a step, Gaussian smearing of 0.01 eV and a dipole correction. Each gas is one molecule in a box, at the same cutoff. The PAW datasets are VASP's F_GW_new, Ge_GW, H_GW and Si, whose projectors are applied in real space on slabs. Structures were converged on r²SCAN+rVV10's own forces, to 0.03 eV/Å unless a doubt says otherwise, by our optimiser, in which a learned potential only chooses the next point. Each energy is then a single point from a fresh start, with its total moment held at a whole number. Where a closed shell on a slab had orbitals that polarise easily, or a narrow gap, a start with opposed moments was tried too, and a triplet if that won, if the gap was narrow or, in r²SCAN+rVV10, if one atom had filled and empty levels close together. A molecule with a small gap was tried at other total moments. Other methods began from r²SCAN+rVV10's moments, and on a slab kept an open shell's total. The lowest state is given, and that search can miss a lower one. The values in HSE06-D3(BJ), rev-vdW-DF2 and RPBE are such single points on r²SCAN+rVV10's structures, and not those methods' own minima or saddles. RPBE has no dispersion term, so can put a state that dispersion binds, as it does a large adsorbed molecule, far too high. Short launches in RPBE start each run, seed its spins, and print the charges of r²SCAN+rVV10's orbitals, which they then hold still. Their energies and forces, of which VASP can warn, aren't used. HSE06's exact exchange is on VASP's coarser grid (PRECFOCK = Fast), which by an estimate puts about 1% of such cases off by 0.02 to 0.05 eV, or over 10% of a small value.", "search": "Paths were searched with the potential PET-MAD (PET-MAD-S 1.6, learned from r²SCAN without spin), with D3(BJ) added. From 1 choice of reacting atoms it relaxed 80 poses with the bonds half made, tried to climb from 16 of them to saddles, and drove the bonds from 26 other starts, and found 0 paths. A path, or another reaction altogether, may exist. Beside those counts, a second search from 40 new starts, with another learned potential, offered DFT no further path. Paths that begin after some other reaction were refused. That was so for 26 of the first search's tries, so another reaction may come first. Products with no other broken bond were also sought from every side of the bond. In a further try DFT led the etchant to the bond along 1 open line, which PET-MAD had helped to choose. On a line, one of the etchant's atoms was held near points 0.2 Å apart while the rest relaxed roughly, and was then let go. Saddles were sought freely from the humps of any line that ended as asked. Of 1 start, none gave the step's new bonds with no other change, and 1 took the etchant to another atom or bond.", "zero_point_terms": "They are harmonic, from the vibrations of 10 atoms at and around the reacting bonds, with all the others held. DFT's are from central differences of 0.03 Å, which soften the turning of an X–H, so that a free H₂'s or HF's reads up to about 200i cm⁻¹. "}, "known_errors": ["Where 17 saddles from the same search were set against experiments, mostly for small molecules on silicon and metals, r²SCAN+rVV10's energy from the gas was off by 0.38 eV on average (70% of their mean size), and too low in 16. Against seven measured activation energies of eliminations from silanes, halodisilanes and germanes in the gas, r²SCAN+rVV10 with zero-point terms was off by 0.18 eV on average (8%), and missed our mark on the changes between like reactions (0.28 eV off, or about 100% of their mean size). On those molecules ωB97M-V (7%) and CCSD(T) (5%) met our marks. The highest step of one atom's removal didn't predict the measured activation energies of eight whole etches of Si and SiO₂, and missed our mark. Three of those, all by halogens or their atoms, had a stage for which no path to a stable product was found, and the other five were off by 0.8 eV on average (about 80%). These checks, and any counts of repeated searches, are from calculations in our DFT code, another code. The quickest 26 of 28 steps that were searched afresh in both codes had the same sort of outcome, though in one a search found only a part of the path. Their r²SCAN+rVV10 barriers and other energies differed by a mean 0.018 eV (under 2%), and by at most 0.05 eV but for two reaction energies (0.13 and 0.28 eV), whose searches probably found different products. The other 2 weren't compared.", "In a random 44 steps with a whole barrier, a harder search from another seed moved that by a mean 0.04 eV (3%), and lowered no highest saddle by over 0.05 eV, but in two it found only a barrier 0.3 or 0.5 eV (5 or 48%) higher. Of eight with a partial or stray path, it lowered one by 1.05 eV (75% of those barriers' mean). Of 11 with no barrier, it gave a saddle in one. ", "Energies are electronic ones, extrapolated to no smearing, with no zero-point, thermal or entropy terms and no spin–orbit coupling. They hold for this slab and coverage, and the slab's size wasn't varied for this case."], "doubts": ["In this step both of the molecule's halves form new bonds. A step in which one atom is taken and the rest escapes as a radical wasn't searched, and may be easier."], "reacting_bonds": {"mechanism_searched": "The reacting Si atom gains F, and the Si atom from which it parts gains F.", "where_the_product's_search_began": "directly", "bonds_to_form": ["Si49–F81", "Si41–F82"], "bonds_to_break": ["F81–F82", "Si49–Si41"]}, "outcome": "No path for this step was found, so the barrier is unknown. The search ended thus: “The search with the potential found no path.” The product is the lowest that a separate search with the potential found, relaxed by DFT. But a freer search for the etchant's first reaction there, which has a record of its own, did find a path on which this bond parts.", "values": [{"quantity": "barrier", "definition": "No path was found.", "eV": null}, {"quantity": "reaction energy", "definition": "The energy of the surface after the step less that of the reactants apart. It's negative where the step releases energy.", "eV": {"r²SCAN+rVV10": -7.25, "HSE06-D3(BJ)": -6.91, "rev-vdW-DF2": -6.82, "RPBE": -6.17}, "agreement": "The slab's 3 methods with dispersion agree on the sign, and span 0.43 eV, or 6% of r²SCAN+rVV10's value. RPBE, without dispersion, has the same sign as r²SCAN+rVV10.", "zero_point_term_to_add_eV": {"r²SCAN+rVV10": 0.08}}], "states": {"about": "All of these are r²SCAN+rVV10's, unless a key names another method. An atom's number is its place in the cell, and a bonded neighbour is any atom within about 1.3 times the sum of the covalent radii, which at a saddle can be a mere contact. Energies count from the surface before the step, with any arriving gas far away. A slab's gap and edges are those of the whole thin slab at its k-points, surface states and underside included, so they aren't the material's own. Those points omit Γ, so they can overstate even the slab's gap, and serve only to compare states. Where a molecule has no bound empty level, its LUMO is a state of its box. The dipole is the whole cell's, and is positive where its positive end is on top. Bader's charges are left out where their basins were doubtful, and on a slab with covalent bonds between like atoms, where their signs can mislead. Hirshfeld's are on another scale, and are usually several times smaller. ", "in_order": [{"state": "the surface before the step", "is": "a minimum", "lengths_Å": {"Si49–Si41": 2.35}, "bonded_neighbours_Å": {"Si41": "Si49 2.35, Si50 2.35, Si37 2.36, Si34 2.37", "Si49": "F73 1.60, Si41 2.35, Si52 2.42, Ge48 2.39"}, "hirshfeld_charges_e": {"Si41": -0.01, "Si49": 0.2}, "gap_eV": {"r²SCAN+rVV10": 1.43, "HSE06-D3(BJ)": 1.88}, "band_edges_from_the_vacuum_eV": {"r²SCAN+rVV10": {"highest_filled": -6.74, "lowest_empty": -5.31}, "HSE06-D3(BJ)": {"highest_filled": -7.08, "lowest_empty": -5.2}}, "dipole_e_Å": -1.01}, {"state": "the arriving gas", "is": "a molecule of F₂", "lengths_Å": {"F81–F82": 1.4}, "bonded_neighbours_Å": {"F81": "F82 1.40", "F82": "F81 1.40"}, "hirshfeld_charges_e": {"F81": 0.0, "F82": 0.0}, "homo_lumo_gap_eV": {"r²SCAN+rVV10": 4.66, "HSE06-D3(BJ)": 7.13}}, {"state": "the surface after the step", "is": "a minimum", "energy_eV": -7.25, "lengths_Å": {"Si49–F81": 1.58, "Si41–F82": 1.63, "F81–F82": 2.47, "Si49–Si41": 3.81}, "bonded_neighbours_Å": {"Si41": "F82 1.63, Si34 2.33, Si50 2.34, Si37 2.35", "Si49": "F81 1.58, F73 1.61, Si52 2.39, Ge48 2.46", "F81": "Si49 1.58", "F82": "Si41 1.63"}, "hirshfeld_charges_e": {"Si41": 0.16, "Si49": 0.35, "F81": -0.18, "F82": -0.15}, "gap_eV": {"r²SCAN+rVV10": 1.62, "HSE06-D3(BJ)": 2.08}, "band_edges_from_the_vacuum_eV": {"r²SCAN+rVV10": {"highest_filled": -6.87, "lowest_empty": -5.25}, "HSE06-D3(BJ)": {"highest_filled": -7.24, "lowest_empty": -5.16}}, "dipole_e_Å": -1.07}]}, "structures": {"about": "Positions in Å of the reacting groups and the atoms that hold them, with the vacuum along +z. The minima and saddles are r²SCAN+rVV10's. The slab is periodic in its plane, so two bonded atoms may be printed a cell apart.", "the surface before the step": "Si34 2.72 8.15 12.46; Si37 5.44 5.43 12.25; Si41 4.14 6.74 13.72; Ge48 1.40 4.04 13.77; Si49 3.26 4.95 14.96; Si50 5.94 7.65 14.92; Si52 4.95 3.21 14.93; F73 2.90 5.34 16.47", "the surface after the step": "Si34 2.72 8.24 12.34; Si37 5.40 5.43 12.26; Si41 4.20 6.95 13.59; Ge48 1.41 3.93 13.94; Si49 3.06 4.03 15.76; Si50 5.97 7.70 14.92; Si52 5.10 3.01 15.03; F73 2.60 2.78 16.66; F81 3.10 5.20 16.83; F82 3.13 6.21 14.58"}, "run_times": ["r²SCAN+rVV10 relaxation in VASP, with the learned potential PET-MAD choosing the steps, 2 runs (80 atoms): 574 to 829 s each on 16 vCPUs (AMD EPYC).", "r²SCAN+rVV10 single point in VASP, after a rough start in RPBE, 9 runs (80 to 82 atoms): 234 to 1,141 s each on 32 vCPUs (AMD EPYC, Intel Xeon).", "search for the step's paths with the learned potential PET-MAD and D3(BJ), 2 runs (82 atoms): 396 to 4,037 s each on 16 vCPUs (AMD EPYC, Intel Xeon).", "starts for a second search with the learned potential PET-MAD and D3(BJ), 2 runs (82 atoms): 274 to 326 s each on 8 vCPUs (AMD EPYC).", "searches for saddles and their ends with a learned potential, and not DFT, 2 runs (82 atoms): 41 to 171 s each on one shared H100.", "search for the lowest product with the learned potential PET-MAD and D3(BJ) (82 atoms): 188 s on 16 vCPUs (AMD EPYC).", "r²SCAN+rVV10 relaxation of a molecule in VASP, with the learned potential PET-MAD choosing the steps (2 atoms): 123 s on 8 vCPUs (AMD EPYC).", "r²SCAN+rVV10 single point of a molecule in VASP, after a rough start in RPBE (2 atoms): 95 s on 8 vCPUs (AMD EPYC).", "r²SCAN+rVV10 relaxation in VASP, with the learned potential PET-MAD choosing the steps, 5 runs (80 to 82 atoms): 243 to 2,679 s each on 32 vCPUs (AMD EPYC, Intel Xeon).", "rev-vdW-DF2 single point of a molecule in VASP, after a rough start in RPBE (2 atoms): 82 s on 8 vCPUs (AMD EPYC).", "RPBE single point of a molecule in VASP, after a rough start in RPBE (2 atoms): 48 s on 8 vCPUs (AMD EPYC).", "HSE06-D3(BJ) single point of a molecule in VASP, after a rough start in RPBE (2 atoms): 30 s on 8 vCPUs (AMD EPYC).", "rev-vdW-DF2 single point in VASP, after a rough start in RPBE, 5 runs (80 to 82 atoms): 164 to 1,803 s each on 16 vCPUs (AMD EPYC, Intel Xeon).", "RPBE single point in VASP, after a rough start in RPBE, 5 runs (80 to 82 atoms): 139 to 1,175 s each on 16 vCPUs (AMD EPYC, Intel Xeon).", "HSE06-D3(BJ) single point in VASP, after a rough start in RPBE, 5 runs (80 to 82 atoms): 604 to 1,003 s each on 32 vCPUs (AMD EPYC).", "r²SCAN+rVV10 force constants by finite differences in VASP, 5 runs (80 to 82 atoms): 4,136 to 7,878 s each on 32 vCPUs (AMD EPYC).", "r²SCAN+rVV10 force constants by finite differences in VASP (2 atoms): 323 s on 8 vCPUs (AMD EPYC).", "r²SCAN+rVV10 search for saddles and their ends in VASP, with the learned potential PET-MAD choosing the steps (82 atoms): 8,981 s on 32 vCPUs (AMD EPYC).", "search for open lines to the bond with the learned potential PET-MAD and D3(BJ) (82 atoms): 458 s on 16 vCPUs (AMD EPYC).", "r²SCAN+rVV10 search for a direct attack in VASP, with the learned potential PET-MAD choosing the steps (82 atoms): 3,936 s on 32 vCPUs (AMD EPYC).", "search for an intact product with the learned potential PET-MAD and D3(BJ) (82 atoms): 290 s on 16 vCPUs (Intel Xeon)."]}